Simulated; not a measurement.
{"formula": "Pd6In2P", "space_group": "P-62m", "property": "electric field gradients and quadrupole couplings", "method": {"name": "r²SCAN", "program": "dft", "known_error": "In our tests on 74 crystals, 83 quadrupole couplings of various elements lay typically 10% from the measured ones, and within 25% four times in five, though small ones can be far off."}, "notes": ["The gradients are for atoms at rest. Vzz is the tensor's principal value of largest size. A coupling is the size of eQVzz/h, for the isotope's tabulated quadrupole moment Q (Stone, IAEA, INDC(NDS)-0833, 2021). A site's number counts its element's sites in the structure's order.", "Spin–orbit coupling is left out, which can move the gradients at and beside In. In our tests it moved some heavy elements' by next to nothing, and Bi's in Bi₂Se₃ by over half."], "caution": "Some of these results are doubtful; see the notes after them.", "values": {"sites": {"Pd1": {"Vzz_1e21_V_per_m2": null}, "Pd2": {"Vzz_1e21_V_per_m2": null}, "In": {"Vzz_1e21_V_per_m2": 9.18, "asymmetry": 0.0, "Vzz_axis": "along c", "isotope": "115In", "quadrupole_coupling_size_MHz": 171, "highest_NQR_line_MHz": 28.6}, "P": {"Vzz_1e21_V_per_m2": -0.28, "asymmetry": 0.0}}}, "structure": {"cell": {"a": 7.025, "c": 3.369}, "sites": [["Pd", "3f", 0.2407, 0, 0], ["Pd", "3g", 0.6147, 0, 0.5], ["In", "2c", "1/3", "2/3", 0], ["P", "1b", 0, 0, 0.5]], "relaxed_in": "r²SCAN", "starting_structure": "a calculated one from the Alexandria database"}, "ground_state": {"method": "r²SCAN", "program": "dft", "energy_above_hull_meV_per_atom": 47, "magnetic_order": "none"}, "notes_on_the_results": {"notes": ["In 10²¹ V/m², Vzz comes out as −5.66 (asymmetry 0.07) at Pd1 and +3.13 (asymmetry 0.42) at Pd2. That isn't given as a value, since it's what is left of large parts that cancel, on which our codes have disagreed.", "By Löwdin's projections, In's p orbital along the axis of Vzz holds 0.64 electrons, and the two across it 0.76 each on average. These counts move charge from anions to cations, so they compare only between sites with like neighbours, and to about 0.03 electron. In our tests an imbalance of under 0.2 electron followed the gradient poorly.", "At P, a coarser mesh of k-points may change the gradient by up to a quarter, or by 0.04 × 10²¹ V/m² where it is small."]}, "run_times": {"this_property": ["r²SCAN single point with electric field gradients (9 atoms, 3,456 k-points): 44 s on 16 vCPUs (Intel Xeon).", "r²SCAN single point with electric field gradients (9 atoms, 1,539 k-points): 99 s on 4 vCPUs (Intel Xeon).", "r²SCAN single point (9 atoms, 735 k-points): 68 s on 4 vCPUs (Intel Xeon).", "Together these used 23 vCPU-minutes."]}}